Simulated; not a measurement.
{"film": "amorphous InGaZnO₄", "defect": "one added O", "series": "Added O atoms in amorphous InGaZnO₄, from site to site", "method": "Plane-wave PAW DFT in our DFT code, at the one k-point (¼, ¼, ¼) and at the film's own fixed lattice. r²SCAN found the structures, with the middle of a smooth cutoff at 330 eV in the searches and then at 540 eV. HSE06, DD-PBE0 and HISS are single points at those structures, at 510 eV. DD-PBE0 has 1/ε∞ = 0.276 of exact exchange, by the film's calculated ε∞, and HISS is a double range-separated hybrid. An even number of electrons was relaxed without spin, and then tested for a lower magnetic state in r²SCAN, but in the hybrids only at a peroxide's saddles with a narrow gap. \"HSE06, relaxed\" is no single point, but has each structure converged again in HSE06. At each charge DFT relaxed starting structures about the site. Where a first round of those gave a form of the wanted sort, with an even number of electrons, a learned potential proposed more. The lowest form of that sort was taken, which needn't be the lowest in the cell. Where hops were searched, it then settled, step by step, into any lower minimum that it reaches with its charge kept, either over less than 0.2 eV or, if that minimum is no hop away, by a way no higher than its lowest hop. The film wasn't annealed about it. At −2 the added O is an oxide ion like the rest, and is taken to be the one that is left over when all O are matched to the perfect film's sites by the least movement. At 0 two O are bonded, as a peroxide. The first starts lay within about 3.5 Å of the chosen O, and were followed wherever they relaxed to. The charge −1, which has one hole within 4.2 Å of the added O, was searched from their forms. A single hole counts as trapped if two atoms have at least 0.45 of its spin in r²SCAN, by Hirshfeld's moments. r²SCAN tends to spread a hole, and to distort the film too little about it. It may find none where a hybrid would, and the hybrids' single points may bind one too weakly. That, or a missed form, would make the correlation energy U too low. So a hole was also relaxed in HSE06 directly, with the metals pushed back from one O near the defect, and the spin set there. It began from r²SCAN's lowest minimum, or from the form with no hole, and r²SCAN's starts may include its result. In \"HSE06, relaxed\", levels and comparisons between sites take the lower of the two forms, unless that hole went over 4.2 Å away. Where it's over 0.1 eV the lower, those comparisons leave out the other methods' values that involve this charge, as a film's means always do. They leave out those values in every method where HSE06's hole didn't stay at the defect, and r²SCAN's lies over 0.2 eV above one that spread or went elsewhere. A formation energy has the Fermi level at the same method's conduction edge, counts O from ½O₂ at rest, and has Kumagai and Oba's correction for a charge's images. A level (q/q′) is the Fermi level at which those charges' lowest forms tie. Unless they say otherwise, levels are counted from the same method's conduction edge in the perfect cell, with its atoms at rest, so a positive one is in the band. The valence edge is that cell's highest filled level, and a level under it means that the holes would rather be in the band. Two charges' forms may lie at different places, and what is calculated from both then includes the energy of that move. The edges are from a 2×2×2 mesh through Γ. Electrons that spread over more than a quarter of the atoms are the band's, and give no value. Atoms' charges and spins, lengths and harmonic wavenumbers are r²SCAN's, the last with all but the defect's own atoms held. A free energy adds the ideal gases, those atoms' modes and an O₂'s spin states, less the chosen O's three modes for each O of the film that those atoms include or replace, and no other change in the film's vibrations or edges. To see whether the glass itself had relaxed, each of r²SCAN's forms was undone and relaxed, which can miss a gain. A form one hop away wasn't, and may include one. It's the end of a hop that was recorded, and others may end lower. In, Ga and Zn count as bonded to O, F or N within 2.65, 2.35 and 2.5 Å, and to Cl within 0.35 more. Two anions are bonded within 2.1 Å, or 2.3 with Cl. A metal's count of O leaves out an added O₂. Its bond to O is broken or made if it passes that length by 0.15 Å on both sides. Coordinates are in Å from the middle of the defect's anions, or from the O that has most of a lone hole, as are a form's distances to the chosen site and to other forms. The film's change leaves out any atom that is added or taken out, with its bonds.", "film's_making": "The film is modelled by 8 cubic, periodic and stoichiometric cells of 168 atoms, with no surface and no hydrogen of their own. A learned potential cooled each from a melt, at 10 K/ps from 1,900 to 700 K, at no pressure. r²SCAN relaxed the cells to zero pressure, though a cube keeps a shear stress of about 1 GPa, and aged them: it put a vacancy (neutral, and +2) or a proton at each O, or a hydride beside each metal atom, relaxed, undid that and relaxed again, and kept any form that was over 0.04 eV lower with no O–O or metal–metal bond. A wider search can still find lower ones. A sputtered or ALD film isn't made so, and its structure may differ.", "known_errors": "At 30 sites of ten such defects in three compositions, r²SCAN's search was repeated with up to twice the starts and other random shakes. Of their 55 forms, 51 kept their energy within 0.05 eV. The other four differed by 0.3 to 0.5 eV (20 to 35% of r²SCAN's mean gap), two each way, so a search can miss a lower form. In cells four times as large, relaxed again in r²SCAN at the lower cutoff and with no new search, 55 formation energies moved by 0.13 eV, and 39 levels by 0.12 (root mean squares; both about 9% of that gap). Those of charged added O, of two holes and of two trapped electrons moved by up to 0.5. At the same structures, 16 r²SCAN levels differed in VASP by 0.04 eV, and 47 formation energies by 0.08 (root mean squares; 3 and 6% of that gap). From each method's conduction edge, 27 two-electron levels of added O, and of N, F or Cl in an O's place, lay on average 0.60 eV higher in r²SCAN than in the RPA with G₀W₀'s edge, and 0.42 higher in HSE06 (20 and 14% of G₀W₀'s gap). DD-PBE0's and HISS's differed from the RPA's by 2 and 4% of it (root mean squares).", "lab_check": "No energy or level of this defect in an amorphous film was compared with a measurement, so those and their trends with composition are unchecked. We found no sound measured energy of a peroxide of In, Ga or Zn. In crystals, the enthalpies of making Li₂O₂, SrO₂ and BaO₂ from their metals' oxides and O₂ were compared with measured ones, at 298 K and with r²SCAN's harmonic modes. HSE06's were too high by 0.29 eV for each added O (a root mean square; 49% of their size), which misses our bar of 0.2 eV, DD-PBE0's by 49%, HISS's by 41% and r²SCAN's by 27%. HSE06's changes between metals were off by 17% of the measured changes, within our bar of 50%. HSE06's gap of amorphous InGaZnO₄ is 21% under measured ones, and DD-PBE0's and HISS's are 8 to 9% over.", "cell": {"atoms": "In24 Ga24 Zn24 O96", "side_Å": 12.75, "film's_density_g/cm³": 5.84}, "site": "cell 6, site 166, an O that was chosen at random, apart from its cell's others", "cell's_gap_eV": {"r²SCAN": 1.39, "HSE06": 2.47, "DD-PBE0": 3.43, "HISS": 3.43, "HSE06, relaxed": 2.52}, "calculated_static_permittivity_in_the_correction": 13.1, "charges": [{"charge": "0", "starting_structures": "48", "it_is": "a peroxide ion", "bonds": ["O–O at 1.458 Å"], "its_anions": [{"atom": "O", "its_metals_(and_how_many_O_each_has)": "Zn at 1.97 Å (4 O), Zn at 2.02 Å (5 O), In at 2.52 Å (5 O)", "Bader_charge_e": -0.69}, {"atom": "O", "its_metals_(and_how_many_O_each_has)": "Ga at 1.92 Å (5 O), In at 2.23 Å (6 O)", "Bader_charge_e": -0.71}], "from_the_chosen_site_Å": 3.27, "film's_change": {"furthest_move": "O by 0.77 Å", "move_over_0.5_Å": "1 O", "bonds_broken": "1 Ga–O"}, "atoms_within_3.5_Å_xyz": "O 0.68 0.10 0.24; O -0.68 -0.10 -0.24; Ga -1.32 -1.89 0.00; Zn 2.07 -0.49 -1.03; Zn 1.40 -1.11 1.69; In -2.40 1.32 -0.38; In 1.60 2.45 0.28; O 0.37 2.21 1.96; O -0.51 -2.52 -1.56; O -1.45 -1.82 1.93; O -1.12 2.96 -0.25; O 2.46 1.38 -1.48; O -3.07 -1.17 -0.31; O 3.19 -0.71 0.65; O 1.38 -2.94 0.89", "its_own_atoms'_wavenumbers_cm⁻¹": [933, 535, 425, 356, 311, 193], "highest_filled_Kohn–Sham_level,_where_it's_over_the_valence_edge_and_lies_at_the_defect,_from_the_conduction_edge_eV": {"HSE06, relaxed": -2.32}, "formation_energy_eV": {"r²SCAN": 0.8, "HSE06": 0.94, "DD-PBE0": 0.92, "HISS": 0.79, "HSE06, relaxed": 0.91}, "to_add_for_a_free_energy_eV": {"against": "0.2 bar of O₂"}}, {"charge": "−1", "starting_structures": "9, of which 7 trapped their charge on other atoms", "its_anions": [{"atom": "O", "its_metals_(and_how_many_O_each_has)": "Ga at 1.89 Å (5 O), Zn at 2.09 Å (5 O), In at 2.19 Å (6 O)", "Bader_charge_e": -1.01, "spin": 0.51}], "atoms_with_at_least_0.1_of_the_hole's_spin": [{"atom": "O", "its_metals_(and_how_many_O_each_has)": "Ga at 1.89 Å (5 O), Zn at 2.09 Å (5 O), In at 2.19 Å (6 O)", "Bader_charge_e": -1.01, "spin": 0.51, "is_the_defect's_own_atom": true}, {"atom": "O", "its_metals_(and_how_many_O_each_has)": "Zn at 2.01 Å (5 O), Ga at 2.11 Å (5 O), In at 2.29 Å (5 O), In at 2.37 Å (6 O)", "Bader_charge_e": -1.09, "spin": 0.38, "from_the_first_Å": 2.24, "is_the_defect's_own_atom": false}], "from_the_chosen_site_Å": 4.11, "film's_change": {"furthest_move": "In by 0.94 Å", "move_over_0.5_Å": "1 In, 5 O and 3 Zn", "bonds_broken": "1 In–O, 1 Ga–O and 2 Zn–O", "bonds_made": "4 In–O, 1 Ga–O and 2 Zn–O"}, "atoms_within_3.5_Å_xyz": "O 0.00 0.00 0.00; Ga -1.40 0.96 0.84; Zn 2.01 0.25 -0.51; In 0.50 -1.75 1.21; O 0.08 0.36 2.21; Zn -0.69 1.40 -2.24; O 1.29 1.24 -2.11; O 2.40 -0.81 1.10; O -1.87 1.90 -0.80; O 0.08 -2.73 -0.59; O -2.82 -0.20 0.94; Zn 1.96 1.04 2.39; O 2.68 1.90 0.45; O 2.58 -1.26 -1.82; Ga 1.26 -2.59 -1.98", "formation_energy_eV": {"r²SCAN": 0.39, "HSE06": 0.62, "DD-PBE0": 0.19, "HISS": 0.13, "HSE06, relaxed": 0.58}, "of_which_the_images'_correction_in_r²SCAN_eV": 0.07, "the_hole_as_it_relaxed_in_HSE06_directly,_with_that_method's_lengths_and_spins": {"its_anions": [{"atom": "O", "its_metals_(and_how_many_O_each_has)": "Ga at 1.88 Å (5 O), Zn at 2.11 Å (5 O), In at 2.17 Å (6 O)", "spin": 0.53}], "atoms_with_at_least_0.1_of_the_hole's_spin": [{"atom": "O", "its_metals_(and_how_many_O_each_has)": "Ga at 1.88 Å (5 O), Zn at 2.11 Å (5 O), In at 2.17 Å (6 O)", "spin": 0.53, "is_the_defect's_own_atom": true}, {"atom": "O", "its_metals_(and_how_many_O_each_has)": "Zn at 2.00 Å (5 O), Ga at 2.15 Å (5 O), In at 2.28 Å (5 O), In at 2.38 Å (6 O)", "spin": 0.41, "from_the_first_Å": 2.2, "is_the_defect's_own_atom": false}], "from_the_chosen_site_Å": 4.14, "from_the_other_charges'_forms_Å": {"0": 5.6, "−2": 0.4}, "film's_change": {"furthest_move": "In by 0.99 Å", "move_over_0.5_Å": "1 In, 5 O and 3 Zn", "bonds_broken": "1 In–O, 1 Ga–O and 2 Zn–O", "bonds_made": "3 In–O, 1 Ga–O and 1 Zn–O"}, "formation_energy_eV": {"HSE06, relaxed": 0.59}}}, {"charge": "−2", "starting_structures": "39", "it_is": "an oxide ion", "its_anions": [{"atom": "O", "its_metals_(and_how_many_O_each_has)": "Ga at 1.90 Å (5 O), Zn at 2.05 Å (5 O), In at 2.19 Å (5 O), Zn at 2.20 Å (5 O)", "Bader_charge_e": -1.32}], "from_the_chosen_site_Å": 4.06, "film's_change": {"furthest_move": "Zn by 0.95 Å", "move_over_0.5_Å": "3 Zn, 1 In and 5 O", "bonds_broken": "1 In–O, 1 Ga–O and 2 Zn–O", "bonds_made": "4 In–O, 1 Ga–O and 2 Zn–O"}, "atoms_within_3.5_Å_xyz": "O 0.00 0.00 0.00; Ga -1.22 0.92 1.14; Zn 2.02 0.27 -0.22; In 0.46 -1.58 1.44; Zn -0.53 1.19 -1.77; O 0.13 0.33 2.58; O -1.80 1.94 -0.50; O 1.47 1.29 -1.90; O 0.20 -2.78 -0.26; O 2.45 -0.81 1.39; O -2.70 -0.19 1.24; O -1.38 -0.14 -3.00; O 2.68 -1.27 -1.52; Ga 1.35 -2.59 -1.66; O 2.77 1.90 0.75", "its_own_atoms'_wavenumbers_cm⁻¹": [531, 456, 327], "formation_energy_eV": {"r²SCAN": -0.56, "HSE06": -0.67, "DD-PBE0": -1.51, "HISS": -1.66, "HSE06, relaxed": -0.74}, "of_which_the_images'_correction_in_r²SCAN_eV": 0.34, "to_add_for_a_free_energy_eV": {"against": "0.2 bar of O₂"}}], "between_the_charges'_forms_in_r²SCAN_Å": {"0 and −1": 5.6, "0 and −2": 5.5, "−1 and −2": 0.3}, "levels_from_the_conduction_edge_eV": {"(0/−2)": {"r²SCAN": -0.68, "HSE06": -0.8, "DD-PBE0": -1.21, "HISS": -1.23, "HSE06, relaxed": -0.82}, "(0/−1)": {"r²SCAN": -0.4, "HSE06": -0.32, "DD-PBE0": -0.72, "HISS": -0.67, "HSE06, relaxed": -0.33}, "(−1/−2)": {"r²SCAN": -0.96, "HSE06": -1.29, "DD-PBE0": -1.7, "HISS": -1.78, "HSE06, relaxed": -1.32}}, "those_levels_over_the_valence_edge_eV": {"(0/−2)": {"r²SCAN": 0.71, "HSE06": 1.67, "DD-PBE0": 2.21, "HISS": 2.2, "HSE06, relaxed": 1.7}, "(0/−1)": {"r²SCAN": 0.99, "HSE06": 2.16, "DD-PBE0": 2.71, "HISS": 2.76, "HSE06, relaxed": 2.2}, "(−1/−2)": {"r²SCAN": 0.43, "HSE06": 1.19, "DD-PBE0": 1.72, "HISS": 1.65, "HSE06, relaxed": 1.2}}, "correlation_energy_U,_the_second_electron's_level_less_the_first's_eV": {"r²SCAN": -0.55, "HSE06": -0.97, "DD-PBE0": -0.98, "HISS": -1.11, "HSE06, relaxed": -0.99}, "stablest_of_these_charges_at_the_conduction_edge,_before_any_hop": {"r²SCAN": "−2", "HSE06": "−2", "DD-PBE0": "−2", "HISS": "−2", "HSE06, relaxed": "−2"}, "those_methods_agree_on_it": true, "repeats": [{"method": "Exact exchange with RPA correlation in our DFT code, on r²SCAN's orbitals, with a screening cutoff of 200 eV and at the same k-point and structures. The program warns of so coarse a mesh, but in one InGaZnO₄ cell a 2×2×2 one moved a level and two barriers of vacancies or H by under 0.01 eV (about 1% of a barrier). The gap and the edge are G₀W₀'s, on r²SCAN, with a 2×2×2 mesh and a screening cutoff of 100 eV, and the images' correction is r²SCAN's.", "cell's_gap_eV": 2.82, "level_(0/−2)_from_the_conduction_edge_eV": -1.27}], "notes": ["At charge −1, r²SCAN's search also reached a form that is 0.21 eV lower, but isn't counted, as it traps its charge on other atoms."], "note_on_the_runs": "A run of rough relaxations has up to four, with the time of all and the steps of the longest.", "run_times": ["rough r²SCAN relaxations of a search, in our DFT code, 39 runs (168 to 169 atoms): 53 to 1,547 s each on 4 vCPUs (AMD EPYC, Intel Xeon).", "relaxations with a learned potential, and not DFT, 2 runs (169 atoms): 7 to 11 s each on one shared H100.", "r²SCAN relaxation and single point, in our DFT code, 3 runs (169 atoms): 238 to 1,645 s each on 8 vCPUs (Intel Xeon).", "single points in HSE06, DD-PBE0, HISS, with the search for lower states, in our DFT code, 3 runs (169 atoms): 41 to 109 s each on one H100.", "HSE06 relaxation and single point, in our DFT code, 4 runs (169 atoms): 25 to 61 s each on one H100.", "r²SCAN force constants by finite differences, in our DFT code, 3 runs (168 to 169 atoms): 204 to 1,959 s each on 8 vCPUs (AMD EPYC, Intel Xeon).", "the molecule O₂ in each method, in our DFT code (2 atoms): 231 s on 8 vCPUs (AMD EPYC).", "single point with r²SCAN, then GW, in our DFT code (168 atoms): 92 s on one H200.", "single point with r²SCAN, then the RPA, in our DFT code, 2 runs (169 atoms): 86 to 87 s each on one H100.", "r²SCAN relaxation and single point, in our DFT code (168 atoms): 17 s on one H100.", "single points in HSE06, DD-PBE0, HISS, with the search for lower states, in our DFT code (168 atoms): 39 s on one H200.", "HSE06 relaxation and single point, in our DFT code (168 atoms): 20 s on one H200.", "single points in r²SCAN, HSE06, DD-PBE0, HISS, with the search for lower states, in our DFT code (168 atoms): 146 s on one H100.", "single points in HSE06, with the search for lower states, in our DFT code (168 atoms): 40 s on one H100."]}